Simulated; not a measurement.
{"formula": "U2Co3Si", "space_group": "P6_3/mmc", "property": "vacancy", "of": {"defect": "U vacancy", "charge": 0}, "method": {"name": "r²SCAN supercell, relaxed in a fixed cell", "program": "dft", "known_error": "In 25 pure metals the vacancy's energy was 0.3 eV from the measured one on average and up to 1.1 eV off; no alloy or metallic compound was checked, and of magnetic compounds only two oxides, whose O vacancies were 0.3 and 0.9 eV too high."}, "notes": ["It is in an antiferromagnetic supercell of 96 atoms that repeats every 10.3 Å.", "In the compound the chemical potential of U is at most its element's, and wherever it is lower, the vacancy costs less by as much.", "The values leave out spin–orbit coupling.", "The remaining notes are on the crystal's structure and ground state.", "A partly filled 5f shell has several states in r²SCAN, and a calculation can end in one that is up to 0.1 eV per atom above the lowest, with another gap and another ranking of the magnetic orders. In our tests, r²SCAN's volumes for metals with moments on uranium ran from 4% too small to 7% too large.", "DFT can miss strong correlation in the 5f bands of uranium, so the real states at the Fermi level may be quite different.", "r²SCAN can give a metal moments that are too large, or that the real one lacks, and can choose the wrong order."], "caution": "Some of these results are doubtful; see the notes after them.", "values": {"formation_energy_with_its_atom_put_in_its_element_eV": 2.46, "the_same_with_no_atom_moved_eV": 3.2, "element_as": "α-U (space group Cmcm)", "change_of_net_moment_muB": 5.3}, "structure": {"cell": {"a": 5.134, "c": 7.396}, "sites": [["U", "4f", "1/3", "2/3", 0.0737], ["Co", "6h", 0.8323, 0.6646, 0.25], ["Si", "2a", 0, 0, 0]], "relaxed_in": "r²SCAN", "starting_structure": "a calculated one from the Materials Project"}, "ground_state": {"method": "r²SCAN", "program": "dft", "energy_above_hull_meV_per_atom": 0, "magnetic_order": "antiferromagnetic"}, "notes_on_the_results": {"notes": ["Relaxing moves the nearest atoms: 1 U by 1.32 Å inwards; 9 Co by 0.01 Å inwards on average; 3 Si by 0.03 Å inwards. The distances that shorten by 0.4 Å or more, to under 3.6 Å, are 3 Si–U from 4.33 to 3.46 Å.", "A learned potential (PET-OMat) gave DFT its first guess, and found no other low minimum by pushing the atoms around this vacancy. Also relaxed: the same site from the undistorted crystal, 0.22 eV higher (its largest move is U's 0.45 Å). That comparison is only on the relaxation's coarser k-points.", "The supercell may have ended in another state of the 5f electrons than the perfect crystal, which would shift this energy.", "The remaining notes are on the crystal's structure and ground state.", "The ground state's moments on uranium are the spins alone, without the orbital moments that spin–orbit coupling brings. The real moments on uranium, and their order, may be quite different, and in many such metals they vanish.", "Against the structure on which the magnetic orders were first compared, the lowest one's relaxation strains the crystal by up to 1.0% and shifts atoms by up to 0.07 Å."]}, "run_times": {"this_property": ["The learned potential PET-OMat, relaxations of a supercell with a vacancy (95 atoms, 1 defect position): 44 s on 16 vCPUs (AMD EPYC).", "r²SCAN relaxation in a fixed cell, 3 runs (18 k-points, spin-polarised): from 6.0 min (95 atoms, 6 steps) to 7.3 min (96 atoms, 4 steps) on 16 vCPUs, summing to 20 min.", "r²SCAN single point, 2 runs (12 atoms, spin-polarised): 29 s (144 k-points) and 2.9 min (1,152 k-points) on 4 vCPUs.", "r²SCAN single point, 2 runs (95 atoms, spin-polarised): 7.4 min (18 k-points) and 11 min (144 k-points) on 16 vCPUs.", "Together these used 11 vCPU-hours.", "Its runs, timed or not, include those on the perfect crystal, but not any shared ones behind its element's energy."]}}